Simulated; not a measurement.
{"formula": "K2GeTe4", "space_group": "P2_1/c", "property": "refractive index and optical absorption", "method": {"name": "r²SCAN+rVV10 by independent particles, moved to HSE06's gap, without excitons, local fields, phonons or spin–orbit coupling", "program": "dft", "known_error": "In our tests on 54 crystals with direct gaps over 1.2 eV, it missed the refractive index measured below the gap by 3% on average, while Abbe numbers were about a quarter too high, and absorption near the edge was often only half the measured."}, "notes": ["Local fields, which are strong in a molecule or a molecular ion, would lower the index most along its bonds, and can halve the birefringence. If p, d or f levels of Te form a band edge, spin–orbit coupling mixes them, which can brighten a weak or forbidden transition, though not one that parity forbids.", "The onsets share the error of HSE06's gap. In our tests on 150 semiconductors to which it gave 1 to 4 eV, HSE06 missed the measured gap by 0.3 eV on average, and was up to about 1 eV too narrow in ionic ones.", "Coordinates of k are in the reciprocal axes of the conventional cell.", "The remaining notes are on the crystal's structure and ground state.", "The gap in r²SCAN+rVV10 is typically 20 to 30% too narrow, by our tests."], "caution": "Some of these results are doubtful; see the notes after them.", "values": {"refractive_index_at_long_wavelengths": 2.66, "electronic_permittivity": 7.07, "refractive_index_at_589_nm": 3.34, "refractive_index_at_589_nm_by_polarisation": {"at 19° from a": 2.99, "at 33° from c": 3.5, "along b": 3.5}, "birefringence_at_long_wavelengths": 0.264, "birefringence_at_589_nm": 0.511, "abbe_number": null, "onset_of_direct_absorption_at_1_per_μm_eV": 1.89, "onset_above_band_gap_eV": 0.18, "onset_of_direct_absorption_at_10_per_μm_eV": 2.13, "direct_absorption_at_589_nm_per_μm": 9.5, "efficiency_of_an_ideal_solar_cell_0.5_μm_thick_by_direct_absorption_percent": 22.7}, "structure": {"cell": {"a": 12.653, "b": 8.472, "c": 9.876, "beta": 103.97}, "sites": [["K", "4e", 0.0456, 0.0615, 0.2102], ["K", "4e", 0.349, 0.0702, 0.6897], ["Ge", "4e", 0.2562, 0.6355, 0.5348], ["Te", "4e", 0.1145, 0.6557, 0.031], ["Te", "4e", 0.2027, 0.1452, 0.9517], ["Te", "4e", 0.3493, 0.5204, 0.7811], ["Te", "4e", 0.4314, 0.7313, 0.4546]], "relaxed_in": "r²SCAN+rVV10", "starting_structure": "a measured one from the Crystallography Open Database"}, "ground_state": {"method": "r²SCAN+rVV10", "program": "dft", "energy_above_hull_meV_per_atom": 5, "magnetic_order": "none"}, "notes_on_the_results": {"notes": ["Every transition is moved up by 0.45 eV, which makes the least direct gap 1.84 eV, as in HSE06. The band gap in HSE06 is 1.71 eV, and without phonons nothing is absorbed between the two.", "The transition across r²SCAN+rVV10's least direct gap, at a point near k = (0.19, 0, −0.53), is weak: its Kane energy 2|p|²/m is 0.08 eV, as a mean over polarisations. That is summed over the 2 transitions within about 0.03 eV of the lowest. The first transition at that point whose mean Kane energy is 1 eV or more lies 0.59 eV higher.", "The polarisations' onsets lie close together: their spread, from where one reaches 1 per μm to where all do, is 0.04 eV.", "Up to 9 eV, the mean ε₂, smoothed by 0.1 eV, has peaks of 7.1 at 3.1 eV, 7.2 at 4.5 eV and 7.4 at 6.9 eV.", "Light of 589 nm lies above the direct gap, so the index there is the real part of a complex one, which we haven't tested and which can change fast with the wavelength. The mean index rises by 0.0253 from 656 to 486 nm, for an Abbe number of 92.5, which doesn't count, since the crystal absorbs at or near those wavelengths.", "Sunlight (AM1.5G) offers 22.2 mA/cm² above the band gap of 1.71 eV, of which a film 500 nm thick on a mirror, with no reflection at its front, absorbs 17.5 by direct transitions. With only the radiative loss of a perfect absorber with that gap, a film's efficiency would be 22.7%.", "Spin–orbit coupling, which is left out, narrows the least direct gap by 0.11 eV, and may move the onsets by as much.", "The remaining notes are on the crystal's structure and ground state.", "Learned potentials relaxed some other structures of this formula and put them higher, and DFT didn't calculate them, so one may still be lower."]}, "run_times": {"this_property": ["HSE06 single point with band energies (28 atoms, 9 k-points, bands at 10 k-points): 77 s on 32 vCPUs (AMD EPYC).", "r²SCAN+rVV10 single point with independent-particle optics (28 atoms, 18 k-points, 365 bands, k·p interpolation between the k-points): 74 s on 16 vCPUs (AMD EPYC).", "r²SCAN+rVV10 single point with independent-particle optics (28 atoms, 18 k-points, 1 k-point for the optics, 48 empty bands): 41 s on 16 vCPUs (AMD EPYC).", "Together these used 72 vCPU-minutes."]}}